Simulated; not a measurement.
{"formula": "Ba2AuSb", "space_group": "Fm-3m", "property": "refractive index and optical absorption", "method": {"name": "r²SCAN+rVV10 by independent particles, moved to HSE06's gap, without excitons, local fields, phonons or spin–orbit coupling", "program": "dft", "known_error": "In our tests on 54 crystals with direct gaps over 1.2 eV, it missed the refractive index measured below the gap by 3% on average, while Abbe numbers were about a quarter too high, and absorption near the edge was often only half the measured."}, "notes": ["Coordinates of k are in the reciprocal axes of the conventional cell.", "The remaining notes are on the crystal's structure and ground state.", "Without spin–orbit coupling, a narrow gap in r²SCAN+rVV10 of a compound of Sb, Te, Hg or Tl can be too wide as well as too narrow."], "caution": "Some of these results are doubtful; see the notes after them.", "structure": {"cell": {"a": 8.199}, "sites": [["Ba", "8c", 0.25, 0.25, 0.25], ["Au", "4a", 0, 0, 0], ["Sb", "4b", 0.5, 0.5, 0.5]], "relaxed_in": "r²SCAN+rVV10", "starting_structure": "a calculated one from the Open Quantum Materials Database"}, "values": {"refractive_index_at_long_wavelengths": 3.91, "electronic_permittivity": 15.3, "refractive_index_at_589_nm": 3.15, "abbe_number": null, "onset_of_direct_absorption_at_1_per_μm_eV": 1.34, "onset_above_band_gap_eV": 0.38, "onset_of_direct_absorption_at_10_per_μm_eV": 1.36, "direct_absorption_at_589_nm_per_μm": 34, "efficiency_of_an_ideal_solar_cell_0.5_μm_thick_by_direct_absorption_percent": 21.3}, "ground_state": {"method": "r²SCAN+rVV10", "program": "dft", "energy_above_hull_meV_per_atom": 13, "magnetic_order": "none"}, "notes_on_the_results": {"notes": ["Every transition is moved up by 0.14 eV, which makes the least direct gap 1.34 eV, as in HSE06. The band gap in HSE06 is 0.96 eV, and without phonons nothing is absorbed between the two.", "The transition across r²SCAN+rVV10's least direct gap, at a point near k = (0.44, 0.01, 0.01), is allowed: its Kane energy 2|p|²/m is 5.37 eV, as a mean over polarisations.", "Up to 8 eV, the mean ε₂, smoothed, has peaks of 28 at 1.6 eV, 20 at 2.9 eV and 9.7 at 5.5 eV.", "Light of 589 nm lies above the direct gap, so the index there is the real part of a complex one, which we haven't tested and which can change fast with the wavelength. The index rises by 0.5327 from 656 to 486 nm, for an Abbe number of 4.1, which doesn't count, since the crystal absorbs at or near those wavelengths.", "Sunlight (AM1.5G) offers 50.7 mA/cm² above the band gap of 0.96 eV, of which a film 500 nm thick on a mirror, with no reflection at its front, absorbs 35.1 by direct transitions. With only the radiative loss of a perfect absorber with that gap, a film's efficiency would be 21.3%. With so indirect a gap a real film also absorbs with a phonon's help, as silicon does, and could be far more efficient.", "Spin–orbit coupling, which is left out, narrows the least direct gap by 0.24 eV, and may move the onsets by as much.", "The onsets share the error of HSE06's gap. In our tests on 27 semiconductors to which it gave under 1 eV, HSE06 missed the measured gap by 0.2 eV on average."]}, "run_times": {"this_property": ["HSE06 single point with band energies (4 atoms, 5×5×5 k-mesh, bands at 5 k-points): 17 s on 16 vCPUs (AMD EPYC).", "r²SCAN+rVV10 single point with independent-particle optics, 2 runs (4 atoms, 5×5×5 k-mesh): 11 s (1 k-point for the optics, 18 empty bands) and 43 s (35 empty bands) on 4 vCPUs (AMD EPYC).", "Together these used 8.1 vCPU-minutes."]}}